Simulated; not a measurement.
{"formula": "BaGeO3", "space_group": "P2_12_12_1", "property": "infrared spectrum", "method": {"name": "r²SCAN, from the harmonic vibrations at Γ and the Born charges", "program": "dft", "known_error": "In our tests of r²SCAN on 200 measured infrared and Raman lines of 41 crystals, half of the frequencies were within 1.6% and nine in ten within 7%, soft ones worst, but no intensity was compared with a measurement."}, "notes": ["By symmetry, the optical modes are 15A, seen in Raman spectra alone; and 14B1 + 14B2 + 14B3, seen in both Raman and infrared spectra.", "The lines are at their harmonic, transverse frequencies. Stability away from Γ wasn't calculated. Only some are described one by one, mostly the strongest. Intensities are areas, averaged over directions and for a mole of the formula as it's written. A relative one has the largest as 100. Brackets give the direction of the field that is absorbed. Only the main shares of the kinetic energy are given. A line with no motion named may still stretch bonds.", "The remaining notes are on the crystal's structure and ground state.", "A real form can lie above another if it is made at high pressure or temperature. DFT can also misrank two forms, as r²SCAN puts rutile above anatase, and hcp Co above bcc.", "The gap in r²SCAN is typically 20 to 30% too narrow, by our tests."], "caution": "Some of these results are doubtful; see the notes after them.", "values": {"infrared_active_lines": 42, "strongest_line_cm-1": 762, "its_intensity_km_per_mol": 341, "total_intensity_km_per_mol": 2629, "highest_polar_longitudinal_frequency_cm-1": 839, "lines": [{"frequency_cm-1": 38, "symmetry": "B1 (∥ c)", "relative_intensity": 0, "raman_active": true, "kinetic_energy": "Ba 47%, Ge 33%, O 20%"}, {"frequency_cm-1": 282, "symmetry": "B3 (∥ a)", "relative_intensity": 83, "raman_active": true, "kinetic_energy": "O 71%, Ge 29%"}, {"frequency_cm-1": 299, "symmetry": "B1 (∥ c)", "relative_intensity": 55, "raman_active": true, "kinetic_energy": "O 88%"}, {"frequency_cm-1": 325, "symmetry": "B3 (∥ a)", "relative_intensity": 49, "raman_active": true, "kinetic_energy": "O 88%"}, {"frequency_cm-1": 482, "symmetry": "B3 (∥ a)", "relative_intensity": 41, "raman_active": true, "kinetic_energy": "O 80%, Ge 20%", "motion": "stretches Ge–O"}, {"frequency_cm-1": 701, "symmetry": "B3 (∥ a)", "relative_intensity": 79, "raman_active": true, "kinetic_energy": "O 94%", "motion": "stretches Ge–O"}, {"frequency_cm-1": 735, "symmetry": "B1 (∥ c)", "relative_intensity": 84, "raman_active": true, "kinetic_energy": "O 87%", "motion": "stretches Ge–O"}, {"frequency_cm-1": 762, "symmetry": "B2 (∥ b)", "relative_intensity": 100, "raman_active": true, "kinetic_energy": "O 84%, Ge 16%", "motion": "stretches Ge–O"}, {"frequency_cm-1": 781, "symmetry": "B2 (∥ b)", "relative_intensity": 41, "raman_active": true, "kinetic_energy": "O 87%", "motion": "stretches Ge–O"}, {"frequency_cm-1": 809, "symmetry": "B2 (∥ b)", "relative_intensity": 6, "raman_active": true, "kinetic_energy": "O 89%", "motion": "stretches Ge–O"}], "all_absorbing_lines_cm-1": [38, 64, 71, 74, 81, 96, 103, 109, 110, 122, 129, 129, 166, 180, 186, 205, 207, 208, 267, 267, 273, 282, 299, 325, 326, 335, 336, 375, 385, 391, 482, 574, 590, 701, 735, 762, 781, 781, 786, 798, 799, 809], "their_relative_intensities": [1, 3, 1, 1, 1, 11, 19, 2, 9, 25, 0, 10, 6, 0, 0, 0, 1, 0, 11, 0, 3, 83, 55, 49, 16, 0, 0, 1, 38, 0, 41, 34, 3, 79, 84, 100, 19, 41, 4, 9, 2, 6]}, "structure": {"cell": {"a": 4.625, "b": 5.733, "c": 12.88}, "sites": [["Ba", "4a", 0.2239, 0.1832, 0.3606], ["Ge", "4a", 0.1745, 0.8072, 0.5761], ["O", "4a", 0.2096, 0.2864, 0.9491], ["O", "4a", 0.2371, 0.1025, 0.5884], ["O", "4a", 0.2446, 0.6154, 0.6757]], "relaxed_in": "r²SCAN", "starting_structure": "a calculated one from the Materials Project"}, "ground_state": {"method": "r²SCAN", "program": "dft", "energy_above_hull_meV_per_atom": 15, "magnetic_order": "none"}, "notes_on_the_results": {"notes": ["The second strongest line, at 735 cm⁻¹, is 84% as strong as the strongest, so a small error could make them change places.", "The Born charges, as means over directions and each element's atoms, are 2.66 for Ba, 3.04 for Ge and −1.90 for O.", "The remaining notes are on the crystal's structure and ground state.", "The crystal lies 15 meV per atom above another structure of this formula, one from OQMD in space group C2/c."]}, "run_times": {"this_property": ["r²SCAN DFPT Γ-point phonons, permittivity and Born charges with their ground state (20 atoms, 24 k-points, 6×6×6 k-mesh for the field's response in a reduced basis): 9.6 min on 16 vCPUs (Intel Xeon)."]}}